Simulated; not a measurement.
{"formula": "Al2O3", "space_group": "Pna2_1", "property": "infrared spectrum", "method": {"name": "r²SCAN, from the harmonic vibrations at Γ and the Born charges", "program": "dft", "known_error": "In our tests of r²SCAN on 200 measured infrared and Raman lines of 41 crystals, half of the frequencies were within 1.6% and nine in ten within 7%, soft ones worst, but no intensity was compared with a measurement."}, "notes": ["By symmetry, the optical modes are 30A2, seen in Raman spectra alone; and 29A1 + 29B1 + 29B2, seen in both Raman and infrared spectra.", "The lines are at their harmonic, transverse frequencies. Stability away from Γ wasn't calculated. Only some are described one by one, mostly the strongest. Intensities are areas, averaged over directions and for a mole of the formula as it's written. A relative one has the largest as 100. Brackets give the direction of the field that is absorbed. Only the main shares of the kinetic energy are given. A line with no motion named may still stretch bonds.", "The remaining notes are on the crystal's structure and ground state.", "A real form can lie above another if it is made at high pressure or temperature. DFT can also misrank two forms, as r²SCAN puts rutile above anatase, and hcp Co above bcc.", "The gap in r²SCAN is typically 20 to 30% too narrow, by our tests."], "caution": "Some of these results are doubtful; see the notes after them.", "structure": {"cell": {"a": 4.837, "b": 8.311, "c": 8.937}, "sites": [["Al", "4a", 0.1733, 0.0305, 0], ["Al", "4a", 0.1838, 0.66, 0.0098], ["Al", "4a", 0.1862, 0.346, 0.788], ["Al", "4a", 0.1771, 0.3476, 0.2007], ["O", "4a", 0.0206, 0.8243, 0.1288], ["O", "4a", 0.0214, 0.4881, 0.6353], ["O", "4a", 0.0186, 0.1685, 0.1411], ["O", "4a", 0.1566, 0.6686, 0.3742], ["O", "4a", 0.1568, 0.999, 0.4053], ["O", "4a", 0.1566, 0.3388, 0.3996]], "relaxed_in": "r²SCAN", "starting_structure": "a measured one from the Crystallography Open Database"}, "values": {"infrared_active_lines": 87, "strongest_line_cm-1": 591, "its_intensity_km_per_mol": 265, "total_intensity_km_per_mol": 3989, "highest_polar_longitudinal_frequency_cm-1": 952, "lines": [{"frequency_cm-1": 137, "symmetry": "A1 (∥ c)", "relative_intensity": 3, "raman_active": true, "kinetic_energy": "Al 53%, O 47%"}, {"frequency_cm-1": 363, "symmetry": "B2 (∥ b)", "relative_intensity": 78, "raman_active": true, "kinetic_energy": "O 56%, Al 44%"}, {"frequency_cm-1": 401, "symmetry": "B1 (∥ a)", "relative_intensity": 82, "raman_active": true, "kinetic_energy": "O 67%, Al 33%", "motion": "stretches Al–O"}, {"frequency_cm-1": 492, "symmetry": "A1 (∥ c)", "relative_intensity": 92, "raman_active": true, "kinetic_energy": "O 60%, Al 40%", "motion": "stretches Al–O"}, {"frequency_cm-1": 555, "symmetry": "B1 (∥ a)", "relative_intensity": 67, "raman_active": true, "kinetic_energy": "O 77%, Al 23%"}, {"frequency_cm-1": 565, "symmetry": "B2 (∥ b)", "relative_intensity": 72, "raman_active": true, "kinetic_energy": "Al 59%, O 41%"}, {"frequency_cm-1": 591, "symmetry": "B1 (∥ a)", "relative_intensity": 100, "raman_active": true, "kinetic_energy": "O 69%, Al 31%", "motion": "stretches Al–O"}, {"frequency_cm-1": 619, "symmetry": "A1 (∥ c)", "relative_intensity": 76, "raman_active": true, "kinetic_energy": "O 54%, Al 46%", "motion": "stretches Al–O"}, {"frequency_cm-1": 839, "symmetry": "B2 (∥ b)", "relative_intensity": 47, "raman_active": true, "kinetic_energy": "O 72%, Al 28%", "motion": "stretches Al–O"}, {"frequency_cm-1": 920, "symmetry": "B1 (∥ a)", "relative_intensity": 2, "raman_active": true, "kinetic_energy": "O 68%, Al 32%", "motion": "stretches Al–O"}], "all_absorbing_lines_cm-1": [137, 162, 187, 188, 205, 209, 236, 254, 256, 267, 277, 292, 292, 297, 302, 308, 314, 320, 330, 332, 334, 343, 347, 356, 363, 364, 381, 401, 401, 404, 408, 414, 416, 421, 421, 435, 451, 454, 455, 458, 467, 474, 484, 491, 492, 502, 503, 509, 531, 532, 539, 548, 552, 555, 562, 565, 572, 578, 591, 596, 617, 619, 628, 629, 642, 658, 669, 688, 700, 710, 726, 734, 734, 741, 744, 765, 769, 779, 785, 788, 793, 815, 817, 835, 839, 845, 920], "their_relative_intensities": [3, 28, 14, 9, 0, 15, 10, 0, 0, 7, 1, 0, 35, 3, 2, 6, 25, 7, 16, 0, 19, 7, 2, 1, 78, 2, 0, 82, 2, 13, 0, 27, 1, 28, 20, 2, 14, 1, 1, 17, 10, 13, 13, 0, 92, 0, 31, 3, 15, 17, 45, 6, 19, 67, 11, 72, 7, 1, 100, 7, 38, 76, 45, 4, 24, 13, 8, 8, 0, 33, 13, 0, 13, 17, 0, 2, 8, 15, 5, 2, 42, 4, 42, 6, 47, 11, 2]}, "ground_state": {"method": "r²SCAN", "program": "dft", "energy_above_hull_meV_per_atom": 24, "magnetic_order": "none"}, "notes_on_the_results": {"notes": ["The second strongest line, at 492 cm⁻¹, is 92% as strong as the strongest, so a small error could make them change places.", "The Born charges, as means over directions and each element's atoms, are 2.93 for Al and −1.95 for O.", "The remaining notes are on the crystal's structure and ground state.", "The crystal lies 24 meV per atom above another structure of this formula, a measured one (COD 2300448) in space group R-3c."]}, "run_times": {"this_property": ["r²SCAN DFPT Γ-point phonons, permittivity and Born charges with their ground state (40 atoms, 24 k-points, 96-point k-mesh for the field's response in a reduced basis): 6.7 min on 16 vCPUs (AMD EPYC)."]}}